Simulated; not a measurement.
{"formula": "Zr4N", "space_group": "Cmce", "property": "relaxed structure and formation energy", "method": {"name": "r²SCAN", "program": "dft", "known_error": "On compounds other than oxides and halides in our tests, it missed measured formation enthalpies by 0.06 eV per atom and volumes by 1.6% on average. Its competing phases and elements may have used one too. Put on one zero, their energies agreed within 0.13 meV per atom in nine of ten, but about one magnetic run in fifty ended in another state."}, "notes": ["A learned potential took the relaxation's first steps, and DFT finished it. No distortion of lower symmetry was looked for, except any that an order of spins or orbitals brings, so the crystal may be unstable against one.", "The hull is built from a list of measured and predicted phases of these elements, in the same method. Most of those were relaxed by a learned potential and then loosely by DFT, which in a few left the potential's cell as it was.", "In our tests the cohesive energies of 22 transition metals missed by 0.4 eV per atom on average, and a compound carries its elements' errors in proportion.", "The states at the Fermi level are averaged over about 0.1 eV.", "A label such as Zr1 counts that element's sites, in the structure's order.", "The formation energy is relative to ω-Zr (lower in r²SCAN than its usual form) and N₂ molecules.", "Our list of phases has no other structure of this formula, so none was compared."], "values": {"formation_energy_eV_per_atom": -0.83, "energy_above_hull_meV_per_atom": 0, "cohesive_energy_eV_per_atom": 6.34, "band_gap_eV": 0.0, "states_at_fermi_level_per_eV_per_atom": 0.55, "unenhanced_sommerfeld_coefficient_mJ_per_K2_per_mol_of_atoms": 1.31, "density_g_per_cm3": 6.44, "volume_Å3_per_atom": 19.53, "magnetic_order": "none", "dimensions_of_bonding": 3, "is_polar": false, "nearest_neighbours_Å": {"Zr–N": 2.24}, "neighbours": {"Zr1": "2 N at 2.24 Å (136° apart) and 12 Zr at 3.11 to 3.40 Å", "Zr2": "1 N at 2.27 Å and 12 Zr at 3.19 to 3.40 Å", "N": "6 Zr (4 at 2.24 and 2 at 2.27 Å) [NZr₆ octahedron]"}, "lowest_mixture_of_other_formulas": [{"formula": "Zr2N", "space_group": "P4_2/mnm", "share_of_atoms": 0.6, "formation_energy_eV_per_atom": -1.38, "structure_is_from": "the Materials Project"}, {"formula": "Zr", "share_of_atoms": 0.4}], "energy_above_that_mixture_meV_per_atom": -2}, "structure": {"cell": {"a": 6.465, "b": 11.485, "c": 5.259}, "sites": [["Zr", "8e", 0.25, 0.0726, 0.25], ["Zr", "8f", 0, 0.1668, 0.77], ["N", "4a", 0, 0, 0]], "relaxed_in": "r²SCAN", "before_relaxation": {"source": "a calculated one from the Alexandria database", "space_group": "Cmce", "cell": {"a": 6.49, "b": 11.458, "c": 5.27}, "sites": [["Zr", "8e", 0.25, 0.0747, 0.25], ["Zr", "8f", 0, 0.1666, 0.7652], ["N", "4a", 0, 0, 0]]}}, "notes_on_the_results": {"notes": ["The relaxed crystal is itself among the listed phases, one from Alexandria.", "No lower state came from starting with parallel spins."]}, "run_times": {"relaxation_and_ground_state": ["The learned potential PET-MAD, first guess at the structure, which DFT may not use (10 atoms): 12 s on 4 vCPUs (AMD EPYC).", "r²SCAN single point, 5 runs (10 atoms): from 9 s (160 k-points, light settings) to 19 s (504 k-points) on 4 vCPUs (AMD EPYC), summing to 71 s.", "r²SCAN relaxation, 2 runs (10 atoms): 9 s (192 k-points, 6 steps) and 15 s (504 k-points, 4 steps) on 16 vCPUs (AMD EPYC).", "r²SCAN single point with band energies (10 atoms, 252 k-points, bands at 202 k-points): 14 s on 16 vCPUs (AMD EPYC).", "Together these used 16 vCPU-minutes."]}}